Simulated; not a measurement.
{"formula": "CaNiPaS4", "space_group": "P2_1/m", "property": "electric field gradients and quadrupole couplings", "method": {"name": "r²SCAN", "program": "our DFT code", "known_error": "In our tests on 74 crystals, 83 quadrupole couplings of various elements lay typically 10% from the measured ones, and within 25% four times in five, though small ones can be far off."}, "notes": ["The gradients are for atoms at rest. Vzz is the tensor's principal value of largest size. A coupling is the size of eQVzz/h, for the isotope's tabulated quadrupole moment Q (Stone, IAEA, INDC(NDS)-0833, 2021). A site's number counts its element's sites in the structure's order.", "Spin–orbit coupling is left out, which can move the gradients at and beside Pa. In our tests it moved some heavy elements' by next to nothing, and Bi's in Bi₂Se₃ by over half.", "The gradient at Ni is less sure than the known error says. In our repeats of gradients over 0.3 × 10²¹ V/m² that passed our other checks, our DFT code's and VASP's sizes differed by over a quarter at 17 of 48 sites of Ni and 12 of 44 of Ir, against 4% of all others.", "The remaining notes are on the crystal's structure and ground state.", "Few compounds of Pa have been made, so a missing competing phase is likelier than usual.", "r²SCAN puts the filled 5f levels of protactinium too high and the empty ones too low, which can close a gap."], "caution": "Some of these results are doubtful; see the notes after them.", "values": {"sites": {"Ca": {"Vzz_1e21_V_per_m2": -1.33, "asymmetry": 0.37, "isotope": "43Ca", "quadrupole_coupling_size_MHz": 1.31, "highest_NQR_line_MHz": 0.277}, "Ni": {"Vzz_1e21_V_per_m2": -6.47, "asymmetry": 0.47, "isotope": "61Ni", "quadrupole_coupling_size_MHz": 25.4, "highest_NQR_line_MHz": 13.1}, "Pa": {"Vzz_1e21_V_per_m2": null}, "S1": {"Vzz_1e21_V_per_m2": -4.52, "asymmetry": 0.22, "Vzz_axis": "at 70° to its shortest bond (to Ni)", "isotope": "33S", "quadrupole_coupling_size_MHz": 7.58, "highest_NQR_line_MHz": 3.82}, "S2": {"Vzz_1e21_V_per_m2": 3.7, "asymmetry": 0.71, "Vzz_axis": "at 16° to its shortest bond (to Ni)", "isotope": "33S", "quadrupole_coupling_size_MHz": 6.2, "highest_NQR_line_MHz": 3.35}, "S3": {"Vzz_1e21_V_per_m2": 7.34, "asymmetry": 0.25, "Vzz_axis": "at 31° to its shortest bond (to Ni)", "isotope": "33S", "quadrupole_coupling_size_MHz": 12.3, "highest_NQR_line_MHz": 6.22}}}, "structure": {"cell": {"a": 6.374, "b": 5.793, "c": 7.829, "beta": 106.37}, "sites": [["Ca", "2e", 0.2374, 0.25, 0.4396], ["Ni", "2e", 0.7361, 0.25, 0.8322], ["Pa", "2e", 0.2456, 0.25, 0.9381], ["S", "2e", 0.9327, 0.25, 0.1058], ["S", "2e", 0.9336, 0.25, 0.6341], ["S", "4f", 0.4866, 0.5112, 0.7621]], "relaxed_in": "r²SCAN", "starting_structure": "a calculated one from the Alexandria database"}, "ground_state": {"method": "r²SCAN", "program": "our DFT code", "energy_above_hull_meV_per_atom": 66, "magnetic_order": "none"}, "notes_on_the_results": {"notes": ["In 10²¹ V/m², Vzz comes out as +36.3 (asymmetry 0.32) at Pa. That isn't given as a value, since the f shell may be partly filled, and this calculation can't be relied on for which of its orbitals are filled.", "By Löwdin's projections, S1's p orbital along the axis of Vzz holds 1.55 electrons, and the two across it 1.51 each on average; S2's p orbital along the axis of Vzz holds 1.54 electrons, and the two across it 1.58 each on average; S3's p orbital along the axis of Vzz holds 1.38 electrons, and the two across it 1.57 each on average. These counts move charge from anions to cations, so they compare only between sites with like neighbours, and to about 0.03 electron. In our tests an imbalance of under 0.2 electron followed the gradient poorly.", "At Ca and Ni, a coarser mesh of k-points may change the gradient by up to a quarter, or by 0.04 × 10²¹ V/m² where it is small."]}, "run_times": {"this_property": ["Our DFT code, r²SCAN single point with electric field gradients, 2 runs (14 atoms): 56 s (336 k-points) and 98 s (672 k-points) on 16 vCPUs (Intel Xeon).", "Our DFT code, r²SCAN single point (14 atoms, 336 k-points): 45 s on 16 vCPUs (Intel Xeon).", "Together these used 53 vCPU-minutes."]}}